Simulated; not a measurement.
{"title": "Selective deposition: RuO₄ [ruthenium tetroxide] on a layer of the inhibitor SiMe₃(NMe₂) [(dimethylamino)trimethylsilane] on methylated amorphous SiO₂ (a model of SiOCH), with 2.8 Si–CH₃ and 1.4 OH per nm²", "layer": {"each_molecule_binds_by": "SiMe₃(NMe₂) + H* → SiC₃H₉* + C₂H₇N", "molecules_in_the_full_cell": 1, "molecules_per_nm2": 0.7, "note": "The layer is taken as given here, whether or not it would form and last at a process's temperature."}, "notation": "A star marks what is bound to the surface, and an inhibitor's group is written as its formula in square brackets.", "series": [{"series": "Selective deposition: RuO₄ [ruthenium tetroxide] on a layer of SiMe₃(NMe₂) [(dimethylamino)trimethylsilane] on each surface", "what_changes": "the surface"}, {"series": "Selective deposition: each precursor on a layer of SiMe₃(NMe₂) [(dimethylamino)trimethylsilane] on methylated amorphous SiO₂ (a model of SiOCH), with 2.8 Si–CH₃ and 1.4 OH per nm²", "what_changes": "the precursor"}, {"series": "Selective deposition: RuO₄ [ruthenium tetroxide] on a layer of each inhibitor on methylated amorphous SiO₂ (a model of SiOCH), with 2.8 Si–CH₃ and 1.4 OH per nm²", "what_changes": "the inhibitor"}], "method": {"slab": "The slab was cut from a glass that the learned potential PET-MAD-S 1.6 quenched from the melt, and that r²SCAN+rVV10 relaxed to zero stress. Its lower part is held, and the cut bonds there are capped with H or OH. That potential chose which silanols to condense, and CH₃ then took the place of four of the six OH that were left. One OH lies in the open, and the other is sheltered, on a Si that also bears a CH₃. r²SCAN+rVV10 relaxed that, and found none of a learned potential's annealed forms lower. Learned potentials proposed the layer's packing. For this record DFT relaxed all but the 34 held atoms of the slab's 121 (Si₃₀C₇H₂₈O₅₆), in a periodic cell of 12.05 by 12.04 Å at 91° (1.45 nm²) that is 27.5 Å high.", "dft": "Plane-wave PAW DFT, with a cutoff of 540 eV (around which the plane waves fade out), the Γ point alone, Gaussian smearing of 0.01 eV and a dipole correction. Each gas is one molecule in a box, at the same cutoff. Structures were converged on r²SCAN+rVV10's own forces, to 0.05 eV/Å, or at worst 0.1, unless a doubt says otherwise, by our optimiser, in which a learned potential only chooses the next point. Each energy is then a single point with a search for lower electronic states, magnetic ones included. The values in HSE06-D3(BJ), optB88-vdW, rev-vdW-DF2 and ωB97M-V are such single points on r²SCAN+rVV10's structures, and not those methods' own minima or saddles.", "search": "The structures were proposed by the potential PET-MAD (PET-MAD-S 1.6, learned from r²SCAN without spin), with D3(BJ) added. For binding, the whole precursor was dropped on the layer from up to 32 starts, and the lowest were briefly annealed with the layer. A reaction's own start counts as bound too, unless the potential's way in to it has a hump that would hinder it. A lower start behind such a hump is noted, or listed as a reaction if it binds by over 1.8 eV. Each search's energies count from the lowest, in DFT, of a few forms of the layer alone, among them any lower one that it had itself made. These reactions were searched, unless a note says otherwise: the sort that is fastest on the clean face and up to two others, at the roomiest places that the layer leaves, and the likeliest of a few sorts of attack on the inhibitor. For each, the precursor was lowered into the layer from up to 32 starts, held with its bonds half made, and annealed. The lowest structures were climbed to saddles, or scanned along those bonds. Where the top was low, the precursor was also drawn back out by stages, to look for a higher point on its way in. DFT then converged the best path's top and its products, but didn't follow the path between them. A saddle has a negative curvature in DFT along the reacting bonds, and may have soft unstable motions besides. Where none was reached, the top is a structure that springs held, without the springs' energy, which can lie above or below the true saddle. Where the way in has a top too, the values are for the one whose free energy at 500 K is estimated to be higher, and each rate takes whichever is higher by its own method and temperature. A second learned potential also annealed some of the best structures, and its structure is used where DFT found that clearly lower. A lower pose or path, or another reaction altogether, may exist.", "states": "All of these are r²SCAN+rVV10's, unless a key names another method. An atom's number is its place in the cell, and a bonded neighbour is any atom within about 1.3 times the sum of the covalent radii, which at a saddle can be a mere contact. Energies count from the surface before the step, with any arriving gas far away. Atoms' moments are Hirshfeld's. A slab's gap and edges are those of the whole thin slab at its k-points, surface states and underside included, so they aren't the material's own. The dipole is the whole cell's, and is positive where its positive end is on top. The room above a site is the mean distance to the inhibitors' nearest heavy atom from points 1.5, 3 and 4.5 Å above it, each counted up to 6 Å. Positions are those of the precursor and the atoms that hold it, with the vacuum along +z.", "rates": "Rates are by transition-state theory, from each named method's energies on r²SCAN+rVV10's structures, with a value for each temperature. The spread is the range of the methods' logarithms. rev-vdW-DF2 and optB88-vdW are close kin, so their agreement shows little. Gases are ideal, with their translation, rigid rotation, symmetry number and spin. Calculated vibrations are r²SCAN+rVV10's harmonic ones, of the whole molecule and of the surface's light atoms that it engages. A small imaginary one counts as real, and any under 50 cm⁻¹ is raised to that. Vibrations from the clean face are r²SCAN+rVV10's harmonic ones for the same sort of state without the inhibitor, so they leave out any entropy that crowding takes. Estimated vibrations come from a rule of ours, which turns a gas's rigid motions into soft vibrations and is fitted to calculated ones, so their prefactors are only typical ones. On 919 calculated states, most of them outside that fit, it misses the free energy's thermal part by 12% on average (about 13-fold in a rate at 280 °C), and by far more with bulky ligands, so it's shifted to match a like calculated state where there is one. Every site is taken to cover 0.2 nm², to match the calculated one, to ignore its neighbours and to trap each molecule that strikes it while it's empty. Desorption follows from that by detailed balance. “At once” marks a constant over kT/h, about 10¹³ s⁻¹, where this theory fails and no spread is given. A reaction's rate is how fast an unreacted site is converted for good, if that were its only reaction. A product can fall back until its by-product leaves, or until a further step uses it up, which is assumed to take a second. Only the time that a site spends unreacted is counted, so a rate can exceed that step's. The rate includes the wait for a molecule, so it can't exceed the collisions, and methods that all reach that limit may still differ on the barrier. Tunnelling, other conformers and a weakly bound molecule's free gliding are left out, so the spread isn't the whole error. These are single steps on an ideal face, and not rates of growth."}, "known_errors": ["This method's transition states missed our check against measurements: r²SCAN+rVV10 put 18 of 19, mostly of small molecules on silicon and metals, lower against the gas than experiments do, and was off by 0.38 eV on average (76% of their mean size, or 3.7 decades in a rate at 250 °C), and rev-vdW-DF2 by 0.30 eV (59%). A second check judged r²SCAN+rVV10's mean errors by pass marks that we fixed beforehand. Its measurements are mostly of small molecules, and its desorptions mostly of weakly bound ones, near 200 K. The 55 free-energy barriers to desorption from metals were 22% off, mostly too high, which passes, but is no better than guessing one value for all (rev-vdW-DF2 was 30% off, mostly too low, and misses). Without Au and Ag r²SCAN+rVV10's error is 32%, which would miss. The 31 on bare oxides and graphite were 18% off, which passes (rev-vdW-DF2 was 29% off, and misses). The 20 prefactors of desorption were 1.5 decades off, mostly too high, which only just passes, but is no better than guessing one value for all. The 16 free-energy barriers to a first reaction on metals were 26% off, mostly too low, which misses (rev-vdW-DF2 was 26% off, mostly too low, and misses). The 14 free-energy barriers to a layer's decomposition on metals were 51% off, mostly too high, which misses, and is no better than guessing one value for all (rev-vdW-DF2 was 50% off, and misses). The worst was four times too high, in a perfect layer that left its fragments no free site, and 3 more layers gave no value. The 10 chances that a precursor reacts at a collision were 4.2 decades off, too high in 8, which misses, and is no better than guessing one value for all (rev-vdW-DF2 was 4.0 decades off, too high in 8, and misses). About half of those references are our estimates from the dose that saturates a face, whereas the calculation is for its best site. The 12 chances that H₂ or CH₄ reacts at a collision with a metal were 1.6 decades off, too high in 12, which passes (rev-vdW-DF2 was 1.0 decades off, too high in 10, and passes). The 43 full layers' densities were 27% off, which misses. On metals the outcome was right for 42 of 43 molecules that react on heating, and 18 of 27 that leave whole, which misses. Another 5 of its slowest cases hadn't ended. No rate was checked for a precursor of Mo, Ru or Hf, on a native oxide, or for any precursor on a layer.", "The layer is one packing in a small periodic cell, on an ideal slab, and a missing molecule repeats in every cell. A real layer has a range of gaps, and boundaries and dirt, and can spread aside to make room. A co-reactant can also change it, as by hydrolysing a silane's remaining ligands. So these numbers don't say whether a real film grows. No barrier in a layer has been checked against a measurement.", "Forty cases on layers were searched again, from another seed and with twice the effort. In r²SCAN+rVV10, 76 bound states moved by 0.06 eV on average (5% of the binding), and three were lower by 0.2 to 0.9 eV. 126 reactions' tops moved by 0.15 eV (13% of their mean distance from the gas's level): 12 were lower by 0.2 to 1.3 eV, and 14 higher by 0.2 to 1.0. So the fastest rate at 250 °C moved over a hundredfold on 17 of 75 faces. Both searches share their potentials and their rules for sites, and can miss the same path.", "Outside the rates, energies are electronic ones, extrapolated to no smearing, with no zero-point, thermal or entropy terms and no spin–orbit coupling. They hold for this slab and coverage, and the slab's size wasn't varied for this case.", "These are calculated steps on ideal slabs, and no forecast of whether or where a film grows, even where the methods agree. A rule that we built on such steps called 22 of 50 published cases of selective deposition rightly (44%), where always saying “no selectivity” gets 25.", "The SiOCH slab may not be in its lowest form. "], "doubts": ["This is one patch of 1.5 nm² of one glass, whose sites differ from each other and from other patches'. It has strained small rings, and hollows about 5 Å deep. Its methyls are all on top, where a real low-k film also has them inside, and often pores."], "on_the_full_layer": {"the_layer_alone": {"room_above_the_roomiest_site_Å": 6.0, "gap_eV": {"r²SCAN+rVV10": 5.81, "HSE06-D3(BJ)": 6.68}, "band_edges_from_the_vacuum_eV": {"r²SCAN+rVV10": {"highest_filled": -7.05, "lowest_empty": -1.24}, "HSE06-D3(BJ)": {"highest_filled": -7.72, "lowest_empty": -1.04}}, "dipole_e_Å": 0.0}, "binding": {"value": {"quantity": "adsorption energy of the whole precursor, which is negative where it binds", "eV": {"r²SCAN+rVV10": -0.6, "HSE06-D3(BJ)": -0.69, "optB88-vdW": -0.7, "rev-vdW-DF2": -0.47, "ωB97M-V": -0.58}, "agreement": "The slab's 5 methods with dispersion agree on the sign, and span 0.23 eV, or 38% of r²SCAN+rVV10's value."}, "held_by": "no bond or hydrogen bond, going by distances", "shortest_distances_Å": {"its Ru to the face's O": 3.45}, "height_of_its_Ru_above_the_undisturbed_layer's_highest_heavy_atom_Å": -3.1, "bader_charge_of_the_bound_molecule_e": -0.05}, "reactions": [{"sort": "addition of the face's C–H to two of its oxo ligands", "equation": "C–H* + RuO₄ → C–(RuO₄·H)*", "outcome": "DFT converged a saddle, which in the learned potential leads from the whole precursor to the products. On the way in between the inhibitors, the potential found no hump that lay above both its own top of the reaction and a level 1.1 eV under the gas.", "values": [{"quantity": "energy of the saddle, from the layer and the gas apart", "eV": {"r²SCAN+rVV10": 0.78, "HSE06-D3(BJ)": 0.69, "optB88-vdW": 0.7, "rev-vdW-DF2": 0.84, "ωB97M-V": 0.8}, "agreement": "The slab's 5 methods with dispersion agree on the sign, and span 0.15 eV, or 19% of r²SCAN+rVV10's value."}, {"quantity": "barrier, from the bound precursor to the saddle", "eV": {"r²SCAN+rVV10": 1.38, "HSE06-D3(BJ)": 1.37, "optB88-vdW": 1.4, "rev-vdW-DF2": 1.32, "ωB97M-V": 1.38}, "agreement": "The slab's 5 methods with dispersion span 0.08 eV, or 6% of r²SCAN+rVV10's value."}, {"quantity": "that top less the same reaction's on the clean face, each from its own reactants apart, in its own cell and at its own best site, which needn't be the same one", "eV": {"r²SCAN+rVV10": 0.0, "HSE06-D3(BJ)": 0.09, "optB88-vdW": 0.02, "rev-vdW-DF2": 0.02, "ωB97M-V": 0.01}, "agreement": "The slab's 5 methods with dispersion span 0.09 eV."}, {"quantity": "reaction energy with all the products on the surface, from the layer and the gas apart", "eV": {"r²SCAN+rVV10": -0.91, "HSE06-D3(BJ)": -1.68, "optB88-vdW": -0.75, "rev-vdW-DF2": -0.58, "ωB97M-V": -2.13}, "agreement": "The slab's 5 methods with dispersion agree on the sign, and span 1.55 eV, or 170% of r²SCAN+rVV10's value."}], "notes": ["In ωB97M-V the atoms' moments differ much from r²SCAN+rVV10's in the reaction's top."], "states": [{"state": "the reaction's top", "energy_eV": 0.78, "lengths_Å": {"H93–O126": 1.13, "O125–C90": 2.3, "C90–H93": 1.45}, "height_of_its_Ru_above_the_undisturbed_layer's_highest_heavy_atom_Å": -1.7, "bonded_neighbours_Å": {"C90": "H92 1.08, H91 1.10, Si79 1.85", "H93": "O126 1.13", "O125": "Ru122 1.73", "O126": "H93 1.13, Ru122 1.78"}, "bader_charges_e": {"C90": -0.83, "H93": 0.43, "O125": -0.65, "O126": -0.79}, "gap_eV": {"r²SCAN+rVV10": 1.9, "HSE06-D3(BJ)": 2.86}, "dipole_e_Å": -0.05}, {"state": "the products on the surface", "energy_eV": -0.91, "lengths_Å": {"H93–O126": 0.97, "O125–C90": 1.44, "C90–H93": 2.43}, "height_of_its_Ru_above_the_undisturbed_layer's_highest_heavy_atom_Å": -1.8, "bonded_neighbours_Å": {"C90": "H92 1.09, H91 1.10, O125 1.44, Si79 1.88", "H93": "O126 0.97", "O125": "C90 1.44, Ru122 1.88", "O126": "H93 0.97, Ru122 1.87"}, "bader_charges_e": {"C90": -0.22, "H93": 0.56, "O125": -0.96, "O126": -0.96}, "gap_eV": {"r²SCAN+rVV10": 1.48, "HSE06-D3(BJ)": 2.87}, "dipole_e_Å": -0.08}]}, {"sort": "an attack at a C–H bond of the inhibitor's, whose carbon is bonded to Si", "equation": "[C₃H₈Si]H* + RuO₄ → [C₃H₈Si]ORuO₂(OH)*"}], "not_searched": ["The clean face's reaction O–H* + RuO₄ → O–RuO₃(OH)* wasn't searched here."], "rates": {"celsius": [150, 250, 350], "gas_pressure_Pa": 10, "log10_collisions_with_a_site_per_second": [4.3, 4.3, 4.2], "the_whole_molecule": {"vibrations": "estimated", "entropy_of_adsorption_J_per_mol_K_at_250_C_and_1_bar": -141, "desorption": {"log10_prefactor_per_second_at_250_C": 15.4, "arrhenius_activation_energy_eV_at_250_C": {"r²SCAN+rVV10": 0.49, "rev-vdW-DF2": 0.36, "optB88-vdW": 0.58, "HSE06-D3(BJ)": 0.57, "ωB97M-V": 0.47}, "log10_rate_constant_per_second": {"r²SCAN+rVV10": [9.6, 10.7, 11.5], "rev-vdW-DF2": [11.1, 11.9, 12.5], "optB88-vdW": [8.4, 9.8, 10.7], "HSE06-D3(BJ)": [8.5, 9.9, 10.7], "ωB97M-V": [9.8, 10.9, 11.6], "spread": [2.7, 2.1, 1.8]}}, "log10_share_of_sites_taken_if_it_did_not_react": {"r²SCAN+rVV10": [-5.3, -6.5, -7.2], "rev-vdW-DF2": [-6.8, -7.7, -8.3], "optB88-vdW": [-4.1, -5.5, -6.5], "HSE06-D3(BJ)": [-4.2, -5.6, -6.5], "ωB97M-V": [-5.5, -6.6, -7.4], "spread": [2.7, 2.2, 1.8]}}, "reactions": [{"equation": "C–H* + RuO₄ → C–(RuO₄·H)*", "note": "By r²SCAN+rVV10 at 350 °C its product mostly falls back, so its rate rests on the assumed further step, and would be higher if that is quicker.", "vibrations": "calculated and from the clean face and estimated", "over_its_transition_state_from_the_bound_molecule": {"log10_prefactor_per_second_at_250_C": 11.8, "arrhenius_activation_energy_eV_at_250_C": {"r²SCAN+rVV10": 1.26, "rev-vdW-DF2": 1.19, "optB88-vdW": 1.28, "HSE06-D3(BJ)": 1.25, "ωB97M-V": 1.26}, "log10_rate_constant_per_second": {"r²SCAN+rVV10": [-3.2, -0.3, 1.6], "rev-vdW-DF2": [-2.4, 0.3, 2.1], "optB88-vdW": [-3.4, -0.5, 1.5], "HSE06-D3(BJ)": [-3.1, -0.3, 1.7], "ωB97M-V": [-3.2, -0.3, 1.6], "spread": [1.0, 0.8, 0.6]}}, "log10_reverse_rate_constant_per_second": {"r²SCAN+rVV10": [-5.1, -1.6, 0.8], "rev-vdW-DF2": [-1.9, 1.0, 3.0], "optB88-vdW": [-2.2, 0.7, 2.7], "HSE06-D3(BJ)": [-13.1, -8.1, -4.6], "ωB97M-V": [-19.8, -13.5, -9.2], "spread": [17.9, 14.5, 12.2]}, "log10_rate_of_first_reaching_its_product_per_site_per_second": {"r²SCAN+rVV10": [-8.5, -6.8, -5.6], "rev-vdW-DF2": [-9.2, -7.4, -6.1], "optB88-vdW": [-7.5, -6.0, -5.0], "HSE06-D3(BJ)": [-7.3, -5.9, -4.8], "ωB97M-V": [-8.7, -6.9, -5.7], "spread": [1.9, 1.5, 1.3]}, "log10_rate_per_site_per_second_if_it_were_the_only_reaction": {"r²SCAN+rVV10": [-8.5, -6.8, -6.5], "rev-vdW-DF2": [-9.2, -8.4, -9.1], "optB88-vdW": [-7.5, -6.8, -7.7], "HSE06-D3(BJ)": [-7.3, -5.9, -4.8], "ωB97M-V": [-8.7, -6.9, -5.7], "spread": [1.9, 2.5, 4.3]}}, {"equation": "[C₃H₈Si]H* + RuO₄ → [C₃H₈Si]ORuO₂(OH)*, where the inhibitor's group is in square brackets", "note": "By r²SCAN+rVV10 at 350 °C its product mostly falls back, so its rate rests on the assumed further step, and would be higher if that is quicker.", "vibrations": "calculated and estimated", "over_its_transition_state_from_the_bound_molecule": {"log10_prefactor_per_second_at_250_C": 11.7, "arrhenius_activation_energy_eV_at_250_C": {"r²SCAN+rVV10": 1.24, "rev-vdW-DF2": 1.18, "optB88-vdW": 1.3, "HSE06-D3(BJ)": 1.24, "ωB97M-V": 1.23}, "log10_rate_constant_per_second": {"r²SCAN+rVV10": [-3.0, -0.2, 1.7], "rev-vdW-DF2": [-2.3, 0.4, 2.2], "optB88-vdW": [-3.7, -0.8, 1.2], "HSE06-D3(BJ)": [-3.0, -0.2, 1.7], "ωB97M-V": [-3.0, -0.2, 1.8], "spread": [1.4, 1.2, 1.0]}}, "log10_reverse_rate_constant_per_second": {"r²SCAN+rVV10": [-4.5, -1.1, 1.2], "rev-vdW-DF2": [-1.7, 1.2, 3.1], "optB88-vdW": [-1.9, 1.0, 2.9], "HSE06-D3(BJ)": [-12.4, -7.5, -4.2], "ωB97M-V": [-18.7, -12.6, -8.5], "spread": [17.0, 13.8, 11.6]}, "log10_rate_of_first_reaching_its_product_per_site_per_second": {"r²SCAN+rVV10": [-8.3, -6.7, -5.5], "rev-vdW-DF2": [-9.1, -7.3, -6.0], "optB88-vdW": [-7.8, -6.3, -5.2], "HSE06-D3(BJ)": [-7.2, -5.8, -4.8], "ωB97M-V": [-8.4, -6.8, -5.6], "spread": [1.9, 1.5, 1.2]}, "log10_rate_per_site_per_second_if_it_were_the_only_reaction": {"r²SCAN+rVV10": [-8.3, -6.7, -6.7], "rev-vdW-DF2": [-9.1, -8.5, -9.2], "optB88-vdW": [-7.8, -7.3, -8.1], "HSE06-D3(BJ)": [-7.2, -5.8, -4.8], "ωB97M-V": [-8.4, -6.8, -5.6], "spread": [1.9, 2.7, 4.4]}}]}}, "run_times": ["annealing of the layer with the learned potential PET-MAD and D3(BJ) (121 atoms): 353 s on 16 vCPUs (AMD EPYC).", "search for the precursor's poses on the layer with the learned potential PET-MAD and D3(BJ) (126 atoms): 753 s on 16 vCPUs (AMD EPYC).", "search for the precursor's reaction in the layer with the learned potential PET-MAD and D3(BJ), 2 runs (126 atoms): 1,798 to 2,557 s each on 16 vCPUs (AMD EPYC).", "r²SCAN+rVV10 relaxation of a molecule in the DFT code, with the learned potential PET-MAD choosing the steps (5 atoms): 27 s on 8 vCPUs (AMD EPYC).", "r²SCAN+rVV10 single point of a molecule in the DFT code, with a search for lower electronic states (5 atoms): 35 s on 8 vCPUs (AMD EPYC).", "r²SCAN+rVV10 relaxation, with the learned potential PET-MAD choosing the steps, 10 runs (121 to 126 atoms): 27 to 107 s each on 16 vCPUs (AMD EPYC, Intel Xeon).", "anneals by molecular dynamics, and relaxations with a learned potential, and not DFT, 4 runs (126 atoms): 128 to 149 s each on one shared H100.", "r²SCAN+rVV10 single point, with a search for lower electronic states, 6 runs (121 to 126 atoms): 81 to 211 s each on 16 vCPUs (AMD EPYC, Intel Xeon).", "r²SCAN+rVV10 search for a saddle in the DFT code, with the learned potential PET-MAD choosing the steps, 2 runs (126 atoms): 125 to 149 s each on 16 vCPUs (AMD EPYC).", "rev-vdW-DF2 single point, with a search for lower electronic states (121 atoms): 69 s on 16 vCPUs (Intel Xeon).", "optB88-vdW single point, with a search for lower electronic states (121 atoms): 55 s on 16 vCPUs (AMD EPYC).", "HSE06-D3(BJ) single point, with a search for lower electronic states (121 atoms): 25 s on one H200.", "ωB97M-V single point, with a search for lower electronic states (121 atoms): 34 s on one H200.", "rev-vdW-DF2 single point of a molecule in the DFT code, with a search for lower electronic states (5 atoms): 14 s on 8 vCPUs (AMD EPYC).", "optB88-vdW single point of a molecule in the DFT code, with a search for lower electronic states (5 atoms): 13 s on 8 vCPUs (AMD EPYC).", "HSE06-D3(BJ) single point of a molecule in the DFT code, with a search for lower electronic states (5 atoms): 16 s on 8 vCPUs (AMD EPYC).", "ωB97M-V single point of a molecule in the DFT code, with a search for lower electronic states (5 atoms): 36 s on 8 vCPUs (AMD EPYC).", "rev-vdW-DF2 single points on 5 structures in the DFT code, with a search for lower electronic states (126 atoms): 336 s on 16 vCPUs (AMD EPYC).", "optB88-vdW single points on 5 structures in the DFT code, with a search for lower electronic states (126 atoms): 386 s on 16 vCPUs (AMD EPYC).", "HSE06-D3(BJ) single points on 5 structures in the DFT code, with a search for lower electronic states (126 atoms): 112 s on one H200.", "ωB97M-V single points on 5 structures in the DFT code, with a search for lower electronic states (126 atoms): 249 s on one H200.", "r²SCAN+rVV10 force constants by finite differences in the DFT code, 4 runs (121 to 126 atoms): 325 to 708 s each on 16 vCPUs (AMD EPYC).", "r²SCAN+rVV10 force constants by finite differences in the DFT code (5 atoms): 96 s on 8 vCPUs (AMD EPYC)."]}